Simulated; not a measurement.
{"formula": "CsCaF3", "space_group": "Pm-3m", "property": "point defect", "of": {"defect": "Na on Ca's site"}, "method": {"name": "HSE06 supercell at one k-point, with the atoms held where r²SCAN left them after a search in PBEsol, and corrected for its size", "program": "VASP 6.6.1, with our DFT code for the band gap and the permittivities, and pydefect 0.10.1 for the correction", "known_error": "Only two deep acceptors' levels were checked, which were 0.06 and 0.13 eV deeper than measured; it binds localised holes less deeply than our study in r²SCAN, by up to 2 eV in the widest gaps."}, "notes": ["Only the nearest neighbours are listed, so longer bonds may be left out.", "The remaining notes are on the crystal's structure and ground state.", "The gap of a halide in r²SCAN is typically 25 to 35% too narrow, by our tests."], "caution": "Some of these results are doubtful; see the notes after them.", "structure": {"cell": {"a": 4.517}, "sites": [["Cs", "1a", 0, 0, 0], ["Ca", "1b", 0.5, 0.5, 0.5], ["F", "3c", 0, 0.5, 0.5]], "relaxed_in": "r²SCAN", "starting_structure": "a calculated one from the Materials Project"}, "values": {"host_band_gap_eV": 9.24, "stable_charges": [0, -1], "further_charges_may_be_stable": true, "transition_levels": [{"charges": "0/-1", "above_valence_band_eV": 1.2, "below_conduction_band_eV": 8.04}]}, "ground_state": {"method": "r²SCAN", "program": "our DFT code", "energy_above_hull_meV_per_atom": 0, "magnetic_order": "none"}, "notes_on_the_results": {"notes": ["Charges from +3 to −1 were calculated, in a supercell of 50 atoms whose images lie 10.1 Å apart. There, at one mean-value k-point, away from Γ, VASP relaxed 15 defect structures with PBEsol, and then, with r²SCAN, the best at each charge that the defect held. A relaxation stops, often at its first step in the second functional, once it is predicted to gain under 4 meV more in the first or 8 meV in the second, and that gain is counted. One that runs out of steps may have up to 50 meV left. The size correction (after Kumagai and Oba) uses a static permittivity of 8.1.", "VASP then ran HSE06 on two of the defect's structures and on the perfect cell, with the atoms held. Those are the states that were stable in r²SCAN or might become so, and the hybrid hasn't tested any other charge. The valence-band top is the perfect cell's highest level, moved by r²SCAN's step from its k-point to the true top, and the gap of 9.2 eV is HSE06's by our DFT code.", "As the Fermi level rises through the gap, the defect's charge goes from 0 to −1. (0/−1) lies 1.20 eV above the valence-band top and 8.04 eV below the conduction-band bottom. No positive state was found to be stable in the gap (but no starting structure put a second hole into the first one's distortion).", "Counting from the valence-band top, the study from r²SCAN's energies, in the same gap, has (0/−1) at 2.49 eV. That study's energy at a charge of 0 isn't plain r²SCAN's, whose self-interaction tends to spread a carrier. The trapped hole's energy is taken from its orbital, as calculated in the same structure without that carrier.", "At a charge of −1, it has 6 F at 2.31 Å, where Ca had 6 F at 2.26 Å. At a charge of 0, with one unpaired electron and 99% of the atoms' spin on two F, it has 6 F at 2.20 to 2.32 Å, where Ca had 6 F at 2.26 Å.", "With self-interaction taken out, the study in r²SCAN traps a hole 2.49 eV from the valence-band top, at a charge of 0. Methods can differ by half an eV or more on such a carrier, even on one structure.", "HSE06 often makes so wide a gap too narrow, by a few tenths of an eV or, in the widest, by over 2 eV, so levels may lie further from one edge or both than is given, and one just inside the true gap may be missed."]}, "run_times": {"this_property": ["Our DFT code, r²SCAN single point (5 atoms, 5×5×5 k-mesh): 4 s on 4 vCPUs (Intel Xeon).", "Our DFT code, HSE06 single point with band energies (5 atoms, 54 k-points, bands at 1 k-point): 6 s on 16 vCPUs (AMD EPYC).", "Our DFT code, r²SCAN single point with band energies (5 atoms, 256 k-points, bands at 4 k-points): 5 s on 4 vCPUs (Intel Xeon).", "Our DFT code, r²SCAN DFPT Γ-point phonons, permittivity and Born charges with their ground state (5 atoms, 5×5×5 k-mesh, further k-points of its own for the field's response): 15 s on 4 vCPUs (AMD EPYC).", "pydefect, finite-size charge corrections, 23 runs: 1 to 3 s each on 4 vCPUs, summing to 40 s.", "Its runs, timed or not, include those on the perfect crystal, and the semilocal search for the defect's structures."]}}